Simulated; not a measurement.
{"formula": "BaAu4Si", "space_group": "Cmcm", "property": "relaxed structure and formation energy", "method": {"name": "r²SCAN", "program": "dft", "known_error": "On alloys and other crystals with few anions or none in our tests, it missed measured formation enthalpies by 0.05 eV per atom and volumes by 1.5% on average. Its competing phases and elements may have used any of our builds. Put on one zero, their energies agreed within 0.13 meV per atom in nine of ten, but about one magnetic run in fifty ended in another state."}, "notes": ["A learned potential took the relaxation's first steps, and DFT finished it. No distortion of lower symmetry was looked for, except any that an order of spins or orbitals brings, so the crystal may be unstable against one.", "The values with spin–orbit coupling rest on a further run, with no atom moved. All the others leave it out.", "The hull is built from a list of measured and predicted phases of these elements, in the same method. Most of those were relaxed by a learned potential and then loosely by DFT, which in a few left the potential's cell as it was.", "In our tests the cohesive energies of 22 transition metals missed by 0.4 eV per atom on average, and a compound carries its elements' errors in proportion.", "The states at the Fermi level are averaged over about 0.1 eV.", "A label such as Au1 counts that element's sites, in the structure's order.", "The formation energy is relative to bcc Ba, fcc Au and diamond Si.", "Our list of phases has no other structure of this formula, so none was compared."], "structure": {"cell": {"a": 4.635, "b": 20.242, "c": 5.793}, "sites": [["Ba", "4c", 0, 0.3771, 0.25], ["Au", "4a", 0, 0, 0], ["Au", "4c", 0, 0.5543, 0.25], ["Au", "8f", 0, 0.2091, 0.0029], ["Si", "4c", 0, 0.1065, 0.25]], "relaxed_in": "r²SCAN", "before_relaxation": {"source": "a calculated one from the Alexandria database", "space_group": "Cmcm", "cell": {"a": 4.662, "b": 19.819, "c": 6.127}, "sites": [["Ba", "4c", 0, 0.3786, 0.25], ["Au", "4a", 0, 0, 0], ["Au", "4c", 0, 0.5573, 0.25], ["Au", "8f", 0, 0.2083, 0.0065], ["Si", "4c", 0, 0.1067, 0.25]]}}, "values": {"formation_energy_eV_per_atom": -0.429, "energy_above_hull_meV_per_atom": 95, "cohesive_energy_eV_per_atom": 3.83, "band_gap_eV": 0.0, "states_at_fermi_level_per_eV_per_atom": 0.29, "unenhanced_sommerfeld_coefficient_mJ_per_K2_per_mol_of_atoms": 0.69, "density_g_per_cm3": 11.65, "volume_Å3_per_atom": 22.64, "magnetic_order": "none", "formation_energy_with_spin_orbit_eV_per_atom": -0.427, "band_gap_with_spin_orbit_eV": 0.0, "states_at_fermi_level_with_spin_orbit_per_eV_per_atom": 0.28, "dimensions_of_bonding": 3, "is_polar": false, "nearest_neighbours_Å": {"Au–Si": 2.52, "Ba–Au": 3.21}, "neighbours": {"Ba": "13 Au at 3.21 to 3.70 Å", "Au1": "2 Si at 2.60 Å (180° apart), 6 Au (2 at 2.90 and 4 at 2.95 Å) and 4 Ba at 3.70 Å", "Au2": "2 Si at 2.55 Å (131° apart), 4 Au at 2.95 Å and 3 Ba (2 at 3.21 and 1 at 3.59 Å)", "Au3": "1 Si at 2.52 Å, 4 Au (2 at 2.85, 1 at 2.86 and 1 at 2.93 Å) and 3 Ba (2 at 3.25 and 1 at 3.69 Å)", "Si": "6 Au (2 at 2.52, 2 at 2.55 and 2 at 2.60 Å)"}, "shortest_distances_of_other_pairs_Å": {"Ba–Si": 3.72}, "lowest_mixture_of_other_formulas": [{"formula": "BaAu3Si", "space_group": "P4/nmm", "share_of_atoms": 0.417, "formation_energy_eV_per_atom": -0.612, "structure_is_from": "OQMD"}, {"formula": "BaAu5Si2", "space_group": "Pnma", "share_of_atoms": 0.333, "formation_energy_eV_per_atom": -0.442, "structure_is_by_analogy": true}, {"formula": "BaAu5", "space_group": "P6/mmm", "share_of_atoms": 0.25, "formation_energy_eV_per_atom": -0.486, "structure_is_from": "the Materials Project"}], "energy_above_that_mixture_meV_per_atom": 95}, "notes_on_the_results": {"notes": ["No lower state came from starting with parallel spins.", "Its electrons could fill whole bands, but these overlap the next by at least 1.19 eV."]}, "run_times": {"relaxation_and_ground_state": ["The learned potential PET-MAD, first guess at the structure, which DFT may not use (12 atoms): 18 s on 4 vCPUs (AMD EPYC).", "r²SCAN single point, 4 runs (12 atoms): from 14 s (36 k-points, spin-polarised) to 47 s (120 k-points, spin-polarised, light settings) on 4 vCPUs, summing to 1.8 min.", "r²SCAN single point (12 atoms, 336 k-points): 8 s on 16 vCPUs (AMD EPYC).", "r²SCAN relaxation (12 atoms, 162 k-points, 10 steps): 20 s on 16 vCPUs (AMD EPYC).", "r²SCAN single point with band energies (12 atoms, 160 k-points, bands at 190 k-points): 12 s on 16 vCPUs (AMD EPYC).", "r²SCAN single point with density of states (12 atoms, 100 k-points, 800-point k-mesh for the density of states): 9 s on 16 vCPUs (AMD EPYC).", "r²SCAN+SOC single point with density of states (12 atoms, 100 k-points, 800-point k-mesh for the density of states): 50 s on 16 vCPUs (AMD EPYC).", "Together these used 35 vCPU-minutes."]}}